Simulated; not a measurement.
{"formula": "C5H6N4OS", "space_group": "C2/c", "property": "electric field gradients and quadrupole couplings", "method": {"name": "r²SCAN+rVV10", "program": "dft", "known_error": "In our tests on 74 crystals, 83 quadrupole couplings of various elements lay typically 10% from the measured ones, and within 25% four times in five, though small ones can be far off."}, "notes": ["The gradients are for atoms at rest. Vzz is the tensor's principal value of largest size. A coupling is the size of eQVzz/h, for the isotope's tabulated quadrupole moment Q (Stone, IAEA, INDC(NDS)-0833, 2021). A site's number counts its element's sites in the structure's order.", "Our tests had no ²H, and no ¹⁴N in a molecule. Where water or a CH₃, NH₃ or NH₄ group turns, a measured coupling is an average, and can be far smaller.", "The remaining notes are on the crystal's structure and ground state.", "In a crystal of molecules, the gap in r²SCAN+rVV10 was typically 35 to 45% narrower than by G₀W₀ in our tests."], "caution": "Some of these results are doubtful; see the notes after them.", "structure": {"cell": {"a": 15.091, "b": 7.566, "c": 12.199, "beta": 102.13}, "sites": [["C", "8f", 0.1142, 0.1306, 0.0442], ["C", "8f", 0.1347, 0.1738, 0.8549], ["C", "8f", 0.1806, 0.383, 0.39], ["C", "8f", 0.1953, 0.0347, 0.0571], ["C", "8f", 0.2401, 0.0137, 0.9683], ["H", "8f", 0.0312, 0.2786, 0.9186], ["H", "8f", 0.0439, 0.467, 0.132], ["H", "8f", 0.1014, 0.3996, 0.5803], ["H", "8f", 0.1053, 0.2372, 0.7756], ["H", "8f", 0.1282, 0.3076, 0.3356], ["H", "8f", 0.2377, 0.0567, 0.7283], ["O", "8f", 0.0574, 0.4069, 0.6305], ["N", "8f", 0.0897, 0.2, 0.9379], ["N", "8f", 0.1827, 0.418, 0.4971], ["N", "8f", 0.2097, 0.0822, 0.8648], ["N", "8f", 0.2479, 0.0502, 0.6466], ["S", "8f", 0.051, 0.1601, 0.1408]], "relaxed_in": "r²SCAN+rVV10", "starting_structure": "a measured one from the Crystallography Open Database"}, "values": {"sites": {"C1": {"Vzz_1e21_V_per_m2": -2.57, "asymmetry": 0.88}, "C2": {"Vzz_1e21_V_per_m2": -3.23, "asymmetry": 0.78}, "C3": {"Vzz_1e21_V_per_m2": -2.87, "asymmetry": 0.58}, "C4": {"Vzz_1e21_V_per_m2": -1.88, "asymmetry": 0.48}, "C5": {"Vzz_1e21_V_per_m2": 1.64, "asymmetry": 0.69}, "H1": {"Vzz_1e21_V_per_m2": 2.09, "asymmetry": 0.2, "isotope": "2H", "quadrupole_coupling_size_MHz": 0.145, "highest_NQR_line_MHz": 0.116}, "H2": {"Vzz_1e21_V_per_m2": 3.75, "asymmetry": 0.11, "isotope": "2H", "quadrupole_coupling_size_MHz": 0.259, "highest_NQR_line_MHz": 0.202}, "H3": {"Vzz_1e21_V_per_m2": 2.88, "asymmetry": 0.14, "isotope": "2H", "quadrupole_coupling_size_MHz": 0.199, "highest_NQR_line_MHz": 0.156}, "H4": {"Vzz_1e21_V_per_m2": 2.53, "asymmetry": 0.11, "isotope": "2H", "quadrupole_coupling_size_MHz": 0.175, "highest_NQR_line_MHz": 0.136}, "H5": {"Vzz_1e21_V_per_m2": 2.75, "asymmetry": 0.07, "isotope": "2H", "quadrupole_coupling_size_MHz": 0.19, "highest_NQR_line_MHz": 0.146}, "H6": {"Vzz_1e21_V_per_m2": 2.36, "asymmetry": 0.15, "isotope": "2H", "quadrupole_coupling_size_MHz": 0.163, "highest_NQR_line_MHz": 0.128}, "O": {"Vzz_1e21_V_per_m2": -12.7, "asymmetry": 0.85, "isotope": "17O", "quadrupole_coupling_size_MHz": 7.89, "highest_NQR_line_MHz": 2.14}, "N1": {"Vzz_1e21_V_per_m2": 3.65, "asymmetry": 0.61, "Vzz_axis": "at 86° to the line to its nearest atom, an H", "isotope": "14N", "quadrupole_coupling_size_MHz": 1.8, "highest_NQR_line_MHz": 1.63}, "N2": {"Vzz_1e21_V_per_m2": -6.59, "asymmetry": 0.33, "Vzz_axis": "at 51° to its shortest bond (to C)", "isotope": "14N", "quadrupole_coupling_size_MHz": 3.25, "highest_NQR_line_MHz": 2.71}, "N3": {"Vzz_1e21_V_per_m2": -7.1, "asymmetry": 0.18, "Vzz_axis": "at 56° to its shortest bond (to C)", "isotope": "14N", "quadrupole_coupling_size_MHz": 3.51, "highest_NQR_line_MHz": 2.79}, "N4": {"Vzz_1e21_V_per_m2": -4.0, "asymmetry": 0.79, "Vzz_axis": "at 90° to the line to its nearest atom, an H", "isotope": "14N", "quadrupole_coupling_size_MHz": 1.98, "highest_NQR_line_MHz": 1.88}, "S": {"Vzz_1e21_V_per_m2": 19.6, "asymmetry": 0.84, "isotope": "33S", "quadrupole_coupling_size_MHz": 32.9, "highest_NQR_line_MHz": 18.3}}}, "ground_state": {"method": "r²SCAN+rVV10", "program": "dft", "energy_above_hull_meV_per_atom": 126, "magnetic_order": "none"}, "notes_on_the_results": {"notes": ["By Löwdin's projections, N2's p orbital along the axis of Vzz holds 1.53 electrons, and the two across it 1.20 each on average; N3's p orbital along the axis of Vzz holds 1.56 electrons, and the two across it 1.19 each on average; N4's p orbital along the axis of Vzz holds 1.48 electrons, and the two across it 1.25 each on average. These counts move charge from anions to cations, so they compare only between sites with like neighbours, and to about 0.03 electron. In our tests such counts followed large changes of a gradient, but not always those of about 10%.", "Where the asymmetry is near 1, Vzz's sign and axis say little.", "The remaining notes are on the crystal's structure and ground state.", "Its volume ends 5% smaller than in the measured structure from which it began. The calculation leaves out thermal and zero-point expansion."]}, "run_times": {"this_property": ["r²SCAN+rVV10 single point with electric field gradients (68 atoms, 64 k-points): 13 s on 16 vCPUs (AMD EPYC).", "r²SCAN+rVV10 single point (68 atoms, 64 k-points): 42 s on 16 vCPUs (AMD EPYC).", "Together these used 15 vCPU-minutes."]}}